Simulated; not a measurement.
{"formula": "WMnFe", "space_group": "R-3m", "property": "magnetic ground state among collinear orders", "method": {"name": "r²SCAN", "program": "dft", "known_error": "On metals of V to Ni other than oxides and halides in our tests, it told rightly whether a magnet has a net moment or is an antiferromagnet in 82 of 96, made strong magnets' net moments 14% too large on average, and gave moments to 13 of 22 that have no magnetic order. Its competing phases and elements may have used any of our builds. Put on one zero, their energies agreed within 0.13 meV per atom in nine of ten, but about one magnetic run in fifty ended in another state."}, "notes": ["The moments are spins alone, and a site's is that within a sphere whose radius is about 0.4 of its atom's shortest bond.", "A label such as W3 counts that element's sites, in the structure's order.", "The values with spin–orbit coupling rest on a further run, with no atom moved and the spins started along c. All the others leave it out.", "Moments that are too large can reverse the polarisation's sign, as they do in iron.", "r²SCAN puts the magnetic metals Cr, Fe and Co too low in energy beside many of their compounds, so one that has been made can seem unstable, most of all where that element is among its competing phases.", "In our tests r²SCAN made most magnetic metals' net moments too large, a few by over half. A weak moment can be several times too large, and even a large one may not be real.", "r²SCAN's large moments on Mn made several metals' volumes over 5% too large in our tests."], "caution": "Some of these results are doubtful; see the notes after them.", "values": {"magnetic_order": "ferrimagnetic", "kind_of_order_is_decided_in_this_method": true, "net_moment_μB_per_formula_unit": 0.56, "magnetisation_T": 0.17, "site_moments_μB": {"W3": -0.05, "Mn1": -3.0, "Mn2": -2.73, "Mn3": [1.87, -2.45], "Fe": [1.88, 1.77]}, "spin_polarisation_at_fermi_level_percent": -11, "with_spin_orbit": {"sizes_of_spin_moments_μB": {"Mn": {"from": 1.86, "to": 3.0}, "Fe": {"from": 1.77, "to": 1.88}}, "net_spin_moment_μB_per_formula_unit": 0.55}, "without_it_on_the_same_k_points": {"sizes_of_spin_moments_μB": {"Mn": {"from": 1.86, "to": 3.0}, "Fe": {"from": 1.77, "to": 1.87}}, "net_spin_moment_μB_per_formula_unit": 0.55}, "list_of_orders": [{"order": "the ground state's order (spins opposed in 2/3 of the Mn3–Mn3 pairs at 2.37 Å, all of the Fe–Mn2 pairs at 2.40 Å, all of the Fe–Mn1 pairs at 2.42 Å and 2/3 of the Mn2–Mn3 pairs at 2.42 Å)", "energy_meV_per_magnetic_atom": -83}, {"order": "Fe opposed to Mn (spins opposed in none of the Mn3–Mn3 pairs at 2.37 Å, all of the Fe–Mn2 pairs at 2.40 Å, all of the Fe–Mn1 pairs at 2.42 Å and none of the Mn2–Mn3 pairs at 2.42 Å)", "energy_meV_per_magnetic_atom": -67}, {"order": "spins opposed in none of the Mn3–Mn3 pairs at 2.37 Å, all of the Fe–Mn2 pairs at 2.40 Å, all of the Fe–Mn1 pairs at 2.42 Å and all of the Mn2–Mn3 pairs at 2.42 Å", "energy_meV_per_magnetic_atom": -65}, {"order": "parallel spins (2.4 μB on Fe)", "energy_meV_per_magnetic_atom": 0}]}, "structure": {"cell": {"a": 4.731, "c": 35.403}, "sites": [["W", "6c", 0, 0, 0.2366], ["W", "6c", 0, 0, 0.3182], ["W", "6c", 0, 0, 0.459], ["Mn", "3a", 0, 0, 0], ["Mn", "6c", 0, 0, 0.1102], ["Mn", "9d", 0.5, 0, 0.5], ["Fe", "18h", 0.1603, 0.8397, 0.6112]], "relaxed_in": "r²SCAN", "starting_structure": "a calculated one from the Open Quantum Materials Database"}, "ground_state": {"method": "r²SCAN", "program": "dft", "energy_above_hull_meV_per_atom": 142}, "notes_on_the_results": {"notes": ["By their coarse meshes of k-points, the list's energies can be several meV off.", "The polarisation is averaged over about 0.1 eV, and is negative since it favours the minority spin.", "Spins are parallel out to 2.28 Å, and opposed in 2/3 of the Mn3–Mn3 pairs at 2.37 Å and in all of the Fe–Mn2 pairs at 2.40 Å.", "This is the lowest state found from 80 collinear starts. The list's distances and energies, per Mn or Fe atom, are from rougher runs with fewer k-points, on one structure close to the final one. With the two compared states relaxed and with the full k-points, this state lies 69 meV per Mn or Fe atom below parallel spins. The list leaves out further states, from −50 up.", "In its magnetic order, a distortion strains the crystal by up to 0.8% and shifts atoms by up to 0.06 Å, which is averaged out in the structure that is given."]}}